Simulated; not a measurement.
{"formula": "BeAl2SiN4", "space_group": "I-42m", "property": "point defect", "of": {"defect": "Mn on Al's site"}, "method": {"name": "r²SCAN supercell at one k-point, searched from several starting structures in PBEsol, relaxed in VASP, given its energies by single points in our DFT code, corrected for its size, and set against HSE06's band edges", "program": "VASP 6.6.1 for the supercells' structures, with our DFT code for their energies, our DFT code for the band edges and the permittivity, and pydefect 0.10.1 for the correction", "known_error": "Twenty-nine levels of Ti to Cu, nearly all in tetrahedral semiconductors, were 0.2 eV from measured ones on average, but both in gaps of over 3.5 eV were 0.8 too high; formation energies were 0.5 eV off for Schottky and Frenkel pairs, nearly all in halides, and a like calculation of neutral oxygen vacancies was 0.8 eV off. All those tests but the oxygen vacancies' had VASP's energies for the supercells, and not our DFT code's. The cells weren't relaxed again in our DFT code, which would usually change the energies only slightly. A capture's relaxation and emission peak are more sensitive to that."}, "notes": ["Charges from +4 to −4 were calculated, in a supercell of 96 atoms whose images lie 9.9 Å apart. There, at one mean-value k-point, away from Γ, VASP relaxed 41 defect structures with PBEsol, and then, with r²SCAN, the best at each charge that the defect held. A relaxation stops, often at its first step in the second functional, once it is predicted to gain under 4 meV more in the first or 8 meV in the second, and that gain is counted. One that runs out of steps may have up to 50 meV left. The size correction (after Kumagai and Oba) uses a static permittivity of 8.1 to 8.8 by axis.", "Aligned by the mean electrostatic potential, HSE06's valence-band top lies 0.69 eV below r²SCAN's, and its conduction-band bottom 0.03 eV below r²SCAN's, whose gap is 4.03 eV with the supercell's settings. Unless it is said below, a deep level stays put while those edges move, so its depth changes by that edge's shift.", "Where Mn has a partly filled d or f shell, its levels are less sure, since r²SCAN misplaces such a shell.", "The remaining notes are on the crystal's structure and ground state.", "The gap in r²SCAN is typically 20 to 30% too narrow, by our tests."], "caution": "Some of these results are doubtful; see the notes after them.", "structure": {"cell": {"a": 4.22, "c": 8.446}, "sites": [["Be", "2a", 0, 0, 0], ["Al", "4d", 0, 0.5, 0.25], ["Si", "2b", 0, 0, 0.5], ["N", "8i", 0.2435, 0.2435, 0.3831]], "relaxed_in": "r²SCAN", "starting_structure": "a calculated one from the Alexandria database"}, "values": {"host_band_gap_eV": 4.69, "stable_charges": [2, 1, 0, -1], "transition_levels": [{"charges": "+2/+1", "above_valence_band_eV": 1.56, "below_conduction_band_eV": 3.13}, {"charges": "+1/0", "above_valence_band_eV": 2.21, "below_conduction_band_eV": 2.48}, {"charges": "0/-1", "above_valence_band_eV": 3.0, "below_conduction_band_eV": 1.69}], "formation_energy_with_fermi_level_at_valence_band_top_eV": {"+4": -1.49, "+3": -2.06, "+2": -2.26, "+1": -0.7, "0": 1.51, "-1": 4.52}, "formation_energy_with_fermi_level_in_mid_gap_eV": 1.51, "growth_for_these_energies": {"favours_the_defect": "most", "chemical_potentials_from_elements_at_0_K_eV": {"Mn": -0.29, "Al": -2.23}, "in_equilibrium_with": ["the phases into which the crystal would decompose, in its place", "N₂ gas at 1000 K and 1 bar", "solid AlN from the Materials Project", "solid Mn₃N₂ from the Materials Project"]}, "unpaired_electrons": {"+2": 2, "+1": 3, "0": 4, "-1": 5}, "capture_of_a_carrier": {"charge_before": 1, "captures": "electron", "zero_phonon_line_eV": 2.48, "relaxation_energy_eV": 0.75, "mean_phonon_energy_meV": 93, "huang_rhys_factor": 8.0, "classical_barrier_to_nonradiative_capture_eV": 0.99, "emission_peak_if_radiative_eV": 1.73, "emission_width_at_300_K_eV": 0.64}}, "ground_state": {"method": "r²SCAN", "program": "our DFT code", "energy_above_hull_meV_per_atom": 50, "magnetic_order": "none"}, "notes_on_the_results": {"notes": ["The formation energies and levels are from single points in our DFT code with r²SCAN, at the same k-point, on the structures that VASP relaxed: the perfect cell's and the defect's at charges of +4, +3, +2, +1, 0, −1, −2, −3 and −4. The elements' energies are our DFT code's too, as the chemical potentials are. The structures, the spins, the orbitals that decide which states count and the relaxation that follows a capture are VASP's. So are r²SCAN's own gap and band edges above.", "At a charge of +2, with two unpaired electrons and 91% of the atoms' spin on one Mn, it has 4 N at 1.80 Å, where Al had 4 N at 1.87 Å. At a charge of +1, with three unpaired electrons and 95% of the atoms' spin on one Mn, it has 4 N at 1.87 Å, where Al had 4 N at 1.87 Å. At a charge of 0, with four unpaired electrons and 96% of the atoms' spin on one Mn, it has 4 N at 1.94 Å, where Al had 4 N at 1.87 Å. At a charge of −1, with five unpaired electrons and 94% of the atoms' spin on one Mn, it has 4 N at 2.02 Å, where Al had 4 N at 1.87 Å.", "These energies put the crystal 50 meV per atom above its competing phases of other formulas, so it is taken as level with them, which narrows the chemical potentials' range or fixes them.", "At a charge of +1 the defect can capture an electron from the conduction-band bottom, which frees 2.48 eV. The atoms then move, by 1.0 amu^½ Å in mass-weighted distance, and give 0.75 eV to phonons, so the emission peaks at 1.73 eV. Of that relaxation, 0.24 eV is the correction for the cell's size, mostly for the ions' polarisation beyond it. The motion and its forces are only those within the cell. By the forces that set off that motion, the phonons' mean energy is 93 meV, and so the Huang–Rhys factor is 8.0. That makes the band 0.62 eV wide at half its height in the cold, and 0.64 eV at 300 K. The two states' parabolas cross 0.99 eV up, which is the classical barrier to capture without light. Any error in HSE06's gap passes into these energies. Stiff modes rule the phonons' mean energy, so the Huang–Rhys factor is a lower bound. This isn't the light of a transition within Mn's own d or f shells, which wasn't calculated. In our tests in GaN, this method's emission peaks were 0.15 to 0.9 eV too low.", "With the Fermi level at the valence-band top, the formation energy is 10.38 eV at a charge of −2, 16.66 eV at −3 and 23.29 eV at −4. By these runs those charges are never stable, and in a larger cell the defect may not keep them.", "N₂ is taken as no richer than at 1000 K and 1 bar, and all else is at 0 K. With the Fermi level less than 1.13 eV above the valence-band top, or less than 0.17 eV below the conduction-band bottom, its energy is below zero, so it would form until it had pushed the Fermi level back. No growth is in equilibrium with so unstable a crystal. Its own atoms' chemical potentials are on average 0.05 eV higher than those that are used, and one element's may be many times that, which would shift the formation energies, but not the levels.", "The size correction reaches 3.4 eV, so the energy at a charge of +4 and +3 is less sure. Only the nearest neighbours are listed, so longer bonds may be left out. HSE06 often makes so wide a gap too narrow, by a few tenths of an eV or, in the widest, by over 2 eV, so levels may lie further from one edge or both than is given, and one just inside the true gap may be missed. The edges' error also passes into the formation energies of charged states, and of those with a shallow or localised carrier."]}, "run_times": {"this_property": ["Our DFT code, r²SCAN single point, 11 runs: from 5 s (8 atoms, 128 k-points) to 47 s (96 atoms, 1 k-point, spin-polarised, charged cell) on 4 vCPUs (Intel Xeon), summing to 6.2 min.", "Our DFT code, HSE06 single point with band energies (8 atoms, 75 k-points, bands at 1 k-point): 6 s on 16 vCPUs (Intel Xeon Platinum 8488C).", "Our DFT code, r²SCAN single point with band energies (8 atoms, 245 k-points, bands at 4 k-points): 7 s on 4 vCPUs (Intel Xeon Platinum 8259CL).", "Our DFT code, r²SCAN DFPT Γ-point phonons, permittivity and Born charges with their ground state (8 atoms, 128 k-points, further k-points of its own for the field's response): 20 s on 4 vCPUs (Intel Xeon Platinum 8124M).", "pydefect, finite-size charge corrections, 45 runs: 1 to 4 s each on 4 vCPUs, summing to 1.8 min.", "Its runs, timed or not, include those on the perfect crystal, and any on an element, but not those behind its hull of competing phases."]}}